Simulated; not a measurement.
{"formula": "LiGeSbO5", "space_group": "C2/c", "property": "electric field gradients and quadrupole couplings", "method": {"name": "r²SCAN", "program": "dft", "known_error": "In our tests on 74 crystals, 83 quadrupole couplings of various elements lay typically 10% from the measured ones, and within 25% four times in five, though small ones can be far off."}, "notes": ["The gradients are for atoms at rest. Vzz is the tensor's principal value of largest size. A coupling is the size of eQVzz/h, for the isotope's tabulated quadrupole moment Q (Stone, IAEA, INDC(NDS)-0833, 2021). A site's number counts its element's sites in the structure's order.", "Spin–orbit coupling is left out, which can move the gradients at and beside Sb. In our tests it moved some heavy elements' by next to nothing, and Bi's in Bi₂Se₃ by over half.", "The remaining notes are on the crystal's structure and ground state.", "The gap in r²SCAN is typically 20 to 30% too narrow, by our tests."], "caution": "Some of these results are doubtful; see the notes after them.", "structure": {"cell": {"a": 6.359, "b": 8.893, "c": 7.223, "beta": 113.95}, "sites": [["Li", "4e", 0, 0.3089, 0.25], ["Ge", "4e", 0, 0.6926, 0.25], ["Sb", "4a", 0, 0, 0], ["O", "4e", 0, 0.0875, 0.25], ["O", "8f", 0.1389, 0.1929, 0.6347], ["O", "8f", 0.187, 0.4256, 0.9367]], "relaxed_in": "r²SCAN", "starting_structure": "a calculated one from the Alexandria database"}, "values": {"sites": {"Li": {"Vzz_1e21_V_per_m2": 0.24, "asymmetry": 0.48, "isotope": "7Li", "quadrupole_coupling_size_MHz": 0.234, "highest_NQR_line_MHz": 0.122}, "Ge": {"Vzz_1e21_V_per_m2": 2.72, "asymmetry": 0.67, "isotope": "73Ge", "quadrupole_coupling_size_MHz": 12.9, "highest_NQR_line_MHz": 2.07}, "Sb": {"Vzz_1e21_V_per_m2": 3.55, "asymmetry": 0.95, "Vzz_axis": "at 64° to its shortest bond (to O)", "isotope": "121Sb", "quadrupole_coupling_size_MHz": 46.6, "highest_NQR_line_MHz": 12.4}, "O1": {"Vzz_1e21_V_per_m2": 12.3, "asymmetry": 0.63, "isotope": "17O", "quadrupole_coupling_size_MHz": 7.58, "highest_NQR_line_MHz": 2.14}, "O2": {"Vzz_1e21_V_per_m2": 10.6, "asymmetry": 0.74, "isotope": "17O", "quadrupole_coupling_size_MHz": 6.57, "highest_NQR_line_MHz": 1.81}, "O3": {"Vzz_1e21_V_per_m2": 11.7, "asymmetry": 0.45, "isotope": "17O", "quadrupole_coupling_size_MHz": 7.25, "highest_NQR_line_MHz": 2.1}}}, "ground_state": {"method": "r²SCAN", "program": "dft", "energy_above_hull_meV_per_atom": 24, "magnetic_order": "none"}, "notes_on_the_results": {"notes": ["By Löwdin's projections, Sb's p orbital along the axis of Vzz holds 0.57 electrons, and the two across it 0.58 each on average. These counts move charge from anions to cations, so they compare only between sites with like neighbours, and to about 0.03 electron. In our tests an imbalance of under 0.2 electron followed the gradient poorly.", "Where the asymmetry is near 1, Vzz's sign and axis say little."]}, "run_times": {"this_property": ["r²SCAN single point with electric field gradients (16 atoms, 245 k-points): 4 s on 16 vCPUs (AMD EPYC).", "r²SCAN single point (16 atoms, 245 k-points): 10 s on 16 vCPUs (Intel Xeon).", "Together these used 3.7 vCPU-minutes."]}}